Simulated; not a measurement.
{"formula": "BaFeAsO", "space_group": "P4/nmm", "property": "optical response and colour of a metal", "method": {"name": "r²SCAN", "program": "dft", "known_error": "In our tests on 21 metals, its reflectance near 633 nm missed the measured one by 4 percentage points in the median, but by 19 to 28 in copper, TiN and AuAl₂, and in an earlier test by 38 in VN."}, "notes": ["The spectrum is that of independent particles, without local fields or spin–orbit coupling. The free electrons' damping isn't calculated, but taken as 0.1 eV. The transitions between bands are smeared by 0.1 eV, and their lifetimes, which would smooth peaks and dips, are left out.", "A reflectance is a flat surface's at normal incidence, and the colour is that of its mirror reflection in daylight. They and ε are means over polarisations. The film is free-standing and has that mean ε, and the sunlight is AM1.5G. The sphere is far smaller than the wavelength, and a value for a range is a mean over photon energy. The dip is the lowest clear local minimum from 390 to 750 nm, and its place is only rough.", "These are the figures of the magnetic order that is given, and can change much with that order. The plasma energy and colour can be far off if the moments are false.", "The lowest plasmon is taken as the first energy at which ε₁ rises through zero with an ε₂ under 2, or under 5 if that zero is sharp. The strongest peak of energy loss can lie far higher. Over 8 eV ε₁ often grazes zero, so the plasmon can be many eV wide, and another zero could have counted. Its energy hasn't been tested against measurement.", "The remaining notes are on the crystal's structure and ground state.", "In square sheets of Fe in tetrahedra, r²SCAN gives moments that are too large, and often a gap. Real crystals with such sheets are mostly metals, with smaller moments or, as in FeSe and LiFeAs, no magnetic order.", "r²SCAN can give a metal moments that are too large, or that the real one lacks, and can choose the wrong order."], "structure": {"origin_choice": 2, "cell": {"a": 4.178, "c": 10.328}, "sites": [["Ba", "2c", 0.25, 0.25, 0.3687], ["Fe", "2a", 0.75, 0.25, 0], ["As", "2c", 0.25, 0.25, 0.8785], ["O", "2b", 0.75, 0.25, 0.5]], "relaxed_in": "r²SCAN", "starting_structure": "a calculated one from the Open Quantum Materials Database"}, "values": {"unscreened_plasma_energy_of_free_electrons_eV": 1.8, "least_unscreened_plasma_energy_over_polarisations_eV": 0.15, "polarisation_of_plasmon_and_onset": "across c", "lowest_plasmon_eV": 10.95, "interband_onset_eV": null, "reflectance_percent": {"450 nm": 28, "550 nm": 20, "633 nm": 23, "650 nm": 24}, "permittivity_at_633_nm": {"ε1": 3.1, "ε2": 4.2}, "dip_in_reflectance": {"wavelength_nm": 530, "reflectance_percent": 20}, "interband_ε2": {"0.5 eV": 5.6, "0.75 eV": 7.4, "1 eV": 9.2, "1.25 eV": 7.1, "1.5 eV": 7.2, "2 eV": 4.1, "3 eV": 4.7, "5 eV": 3.8}, "colour_CIELAB": {"L*": 53, "a*": 7, "b*": -10, "C*": 13}, "sunlight_absorbed_by_an_opaque_piece_percent": 71, "daylight_through_a_10_nm_film_percent": 67, "width_of_hyperbolic_range_eV": 0.18, "absorption_of_a_small_sphere_in_water_um2_per_um3": {"400 to 700 nm": 14, "700 to 1350 nm": 8.3}, "mean_interband_ε2_from_800_to_2500_nm": 7.5}, "ground_state": {"method": "r²SCAN", "program": "dft", "energy_above_hull_meV_per_atom": 289, "magnetic_order": "ferrimagnetic"}, "notes_on_the_results": {"notes": ["The free electrons' plasma energy is 1.80 eV (2.2 across c and 0.1 along c). The plasmon is given for light polarised across c, where the crystal conducts best. That polarisation's ε₁ first rises through zero at 0.63 eV, but with an ε₂ of 9.6 that is too damped to count as a plasmon. The lowest zero that is sharp, or has little loss, is the plasmon at 10.95 eV.", "Up to 8 eV, the mean ε₂ of the transitions between bands has local peaks of 9.2 at 1.0 eV, 6.5 at 2.7 eV and 5.9 at 6.7 eV. For light polarised across c, the ε₂ of the transitions between bands is already over 1 at 0.3 eV, the lowest energy that is looked at, so no onset is given. A clear window, in which it stays under 1 just above the plasmon, is looked for only where the plasmon lies under 5 eV.", "At 633 nm, depending on the polarisation, it reflects 24% across c and 19% along c, a contrast of 6 points by the unrounded values.", "Between 0.5 and 5 eV, a small sphere of it in water absorbs with its most prominent peak at 3.96 eV, where its cross-section for each volume is 39 μm² per μm³ and ε is 0.56 + 3.5i for the polarisation that absorbs most. The sphere's plasmon needs ε₁ near −3.5 and a small ε₂.", "From 0.3 eV, the lowest energy that is looked at, to 0.48 eV the crystal is hyperbolic: ε₁ is negative for one polarisation and positive for another, and in both larger in size than ε₂. The loss matters least at 0.36 eV, where ε is −34 + 23i across c and 5.9 + 1.4i along c. Its upper end is set by the negative ε₁, and just beyond it ε is −11 + 12i across c."]}, "run_times": {"this_property": ["r²SCAN single point with independent-particle optics (8 atoms, 486 k-points, 121 bands, k·p interpolation between the k-points, spin-polarised): 3.0 min on 4 vCPUs (AMD EPYC)."]}}